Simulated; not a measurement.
{"formula": "Sr2MgAs2", "space_group": "Cmc2_1", "property": "effective masses", "method": {"name": "r²SCAN+rVV10 without spin–orbit coupling or phonons, as the bare bands' conductivity masses, averaged over each edge's carriers at 300 K", "program": "The DFT code and BoltzTraP2 26.3.1", "known_error": "In our tests against HSE06 with spin–orbit coupling, r²SCAN's mean masses were 8% off for the electrons of 12 semiconductors and 13% off for the holes of nine, which were mostly too light."}, "notes": ["A carrier's mass is the harmonic mean over directions.", "The distance to the next band is the least at one k-point, among the states within 0.1 eV of the edge.", "Coordinates of k are in the reciprocal axes of the conventional cell.", "The remaining notes are on the crystal's structure and ground state.", "The gap in r²SCAN+rVV10 is typically 20 to 30% too narrow, by our tests."], "structure": {"cell": {"a": 4.438, "b": 16.758, "c": 7.66}, "sites": [["Sr", "4a", 0, 0.0366, 0], ["Sr", "4a", 0, 0.2037, 0.3339], ["Mg", "4a", 0, 0.405, 0.1493], ["As", "4a", 0, 0.1713, 0.7329], ["As", "4a", 0, 0.44, 0.7966]], "relaxed_in": "r²SCAN+rVV10", "starting_structure": "a calculated one, made by putting other elements into a structure from the Materials Project or the Crystallography Open Database and relaxing it with the learned potential PET-OMat"}, "values": {"electron_mass_mₑ": 0.38, "electron_masses_by_direction_mₑ": {"along a": 0.18, "along c": 0.75, "along b": 0.94}, "electron_density_of_states_mass_mₑ": 0.49, "effective_density_of_conduction_states_at_300_K_per_cm3": 8.6e+18, "conduction_bottom_at": "zone-boundary point k = (0, 1, 0)", "distance_to_the_next_conduction_band_eV": 0.55, "hole_mass_mₑ": 0.98, "hole_masses_by_direction_mₑ": {"along a": 0.63, "along b": 1.2, "along c": 1.5}, "hole_density_of_states_mass_mₑ": 0.99, "effective_density_of_valence_states_at_300_K_per_cm3": 2.5e+19, "valence_top_at": "Γ", "distance_to_the_next_valence_band_eV": 0.07}, "ground_state": {"method": "r²SCAN+rVV10", "program": "dft", "energy_above_hull_meV_per_atom": 0, "magnetic_order": "none"}, "run_times": {"this_property": ["r²SCAN+rVV10 single point with band energies (10 atoms, 45 k-points, bands at 42 k-points): 16 s on 4 vCPUs (AMD EPYC).", "r²SCAN+rVV10 single point with band energies, 5 runs (10 atoms, 45 k-points): from 11 s (bands at 225 k-points) to 21 s (bands at 130 k-points) on 16 vCPUs (AMD EPYC), summing to 83 s.", "BoltzTraP2, band interpolation and Boltzmann transport (10 atoms, 6 bands, 510 irreducible k-points): 23 s on 4 vCPUs (AMD EPYC).", "Together these used 25 vCPU-minutes."]}}